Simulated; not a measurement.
{"formula": "Ge2SiS4", "space_group": "P2_1/c", "property": "large polarons", "method": {"name": "r²SCAN+rVV10, by Fröhlich's model and Feynman's solution of it, from the band masses, the Born charges and the vibrations at Γ, with the response to a field in r²SCAN", "program": "dft", "known_error": "In our tests on six simple semiconductors and halides, the electrons' coupling lay within 20% of the value that follows from measurements in five (listed by Devreese, arXiv:cond-mat/0004497) and was half of it in CuCl (whose measured phonon we took from memory), and holes, edges of d or f bands and compounds of Pb, Bi or Po weren't tested."}, "notes": ["Masses are in electron masses, at the polar phonons' energy from each band edge, and α is the Fröhlich coupling. The model leaves out short-range forces, which can trap a carrier whatever its α.", "Here k is in the reciprocal vectors of the cell that is given.", "The remaining notes are on the crystal's structure and ground state.", "The gap in r²SCAN+rVV10 is typically 20 to 30% too narrow, by our tests."], "caution": "Some of these results are doubtful; see the notes after them.", "values": {"electron_frohlich_coupling": null, "electron_polaron_binding_meV": null, "electron_polaron_mass_m_e": null, "hole_frohlich_coupling": 2.72, "hole_polaron_binding_meV": 78, "hole_polaron_mass_m_e": 4.3, "mean_longitudinal_polar_phonon_meV": 27}, "structure": {"cell": {"a": 8.015, "b": 8.38, "c": 10.923, "beta": 117.37}, "sites": [["Ge", "4e", 0.0347, 0.1679, 0.2803], ["Ge", "4e", 0.4754, 0.747, 0.9026], ["Si", "4e", 0.1997, 0.7179, 0.5298], ["S", "4e", 0.0659, 0.1902, 0.6043], ["S", "4e", 0.1939, 0.6237, 0.7101], ["S", "4e", 0.2487, 0.5411, 0.4064], ["S", "4e", 0.4319, 0.6296, 0.0857]], "relaxed_in": "r²SCAN+rVV10", "starting_structure": "a guess, made by putting other elements into another crystal's structure, and relaxing or resizing it with learned potentials"}, "ground_state": {"method": "r²SCAN+rVV10", "program": "dft", "energy_above_hull_meV_per_atom": 56, "magnetic_order": "none"}, "notes_on_the_results": {"notes": ["ε∞ is 6.22 and ε₀ is 11.7, and 1/ε∞ − 1/ε₀, as a mean over directions, is 0.0751. The longitudinal polar modes that screen most lie between 12 and 67 meV. One mean stands for them only roughly.", "Electrons, at Γ: the conductivity mass is 1.1, and α uses ⟨√m⟩² = 1.4. Summed over the polar modes, α is 2.19, and with a mean phonon of 26 meV the length √(ħ/2mω) is 10.1 Å. The polaron is bound by 59.6 meV, and its mass is 1.8. With the band's anisotropy, the coupling is taken to add to the polaron's mass as α = 2.54 would in a round band. By direction and band, the masses run from about 0.62 to 4.4 or more, so one mass stands for them only roughly. None of these numbers for the electrons counts as a value, since in r²SCAN+rVV10 another valley at a point near k = (0.33, 0.41, 0.27), or a flat stretch of the band, lies within 0.05 eV of their edge, and the model leaves that out.", "Holes, at a point near k = (0.53, 0.04, −0.25): the conductivity mass is 1.9, and α uses ⟨√m⟩² = 2.4. Summed over the polar modes, α is 2.72, and with a mean phonon of 28 meV the length √(ħ/2mω) is 7.6 Å. The polaron is bound by 77.8 meV, and its mass is 4.3. With the band's anisotropy, the coupling is taken to add to the polaron's mass as α = 3.64 would in a round band. By direction and band, the masses run from about 0.83 to 5.9 or more, so one mass stands for them only roughly."]}, "run_times": {"this_property": ["r²SCAN+rVV10 finite-difference Γ-point phonons with their ground state (28 atoms, 24 k-points): 5.5 min on 16 vCPUs (AMD EPYC).", "r²SCAN DFPT permittivity and Born charges with their ground state (28 atoms, 24 k-points, further k-points of its own for the field's response): 54 s on 16 vCPUs (AMD EPYC).", "r²SCAN+rVV10 single point with band energies, 5 runs (28 atoms, 16 k-points): from 7 s (bands at 1 k-point) to 64 s (bands at 393 k-points) on 16 vCPUs (AMD EPYC), summing to 2.1 min.", "Together these used 2.3 vCPU-hours."]}}